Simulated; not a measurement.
{"formula": "BaTiO3", "space_group": "P4mm", "property": "relaxed structure and ground state", "method": {"name": "r²SCAN", "program": "dft", "in_general": "The crystal is relaxed with density functional theory in a plane-wave PAW code, using r²SCAN, a meta-GGA functional, with spin. DFT starts from a learned potential's guess (PET-MAD or PET-OMat) where that lies near the starting structure, and from the starting structure too where the guess goes far. A few collinear magnetic orders are tried wherever a moment survives, and the relaxation keeps the starting symmetry unless such an order lowers it. All this is at 0 K, for perfectly ordered crystals, without zero-point energy, spin–orbit coupling, a Hubbard U or long-range dispersion forces."}, "structure": {"cell": {"a": 3.972, "c": 4.113}, "sites": [["Ba", "1a", 0, 0, 0], ["Ti", "1b", 0.5, 0.5, 0.4819], ["O", "1b", 0.5, 0.5, 0.0391], ["O", "2c", 0.5, 0, 0.5221]], "relaxed_in": "r²SCAN", "starting_structure": "a measured one from the Crystallography Open Database", "before_relaxation": {"space_group": "P4mm", "cell": {"a": 3.99, "c": 4.023}, "sites": [["Ba", "1a", 0, 0, 0], ["Ti", "1b", 0.5, 0.5, 0.478], ["O", "1b", 0.5, 0.5, 0.021], ["O", "2c", 0.5, 0, 0.512]]}}, "values": {"volume_Å3_per_atom": 12.98, "density_g_per_cm3": 5.97, "formation_energy_eV_per_atom": -3.406, "cohesive_energy_eV_per_atom": 6.46, "band_gap_eV": 2.23, "least_direct_gap_eV": 2.7, "magnetic_order": "none"}, "measured": ["Measured at 298 K: a = 3.990 Å and c = 4.023 Å (Aimi et al., Journal of the Ceramic Society of Japan, 2020; COD 1559964). The relaxed volume is 1.3% larger. In the measured cell, the relaxed fractional coordinates put every atom within 0.04 Å of its measured place."], "notes_on_the_results": {"notes": ["Relaxed BaTiO₃: space group P4mm, 5 atoms in the primitive cell, 12.98 Å³ per atom, 5.97 g/cm³", "Neighbours: Ba has 12 O (4 at 2.79, 4 at 2.81 and 4 at 2.92 Å) [BaO₁₂ cuboctahedron]. Ti has 6 O (1 at 1.82, 4 at 1.99 and 1 at 2.29 Å) [TiO₆ octahedron, uneven bonds, angles 85 to 95°]. O1 has 2 Ti at 1.82 and 2.29 Å (180° apart) and 4 Ba at 2.81 Å. O2 has 2 Ti at 1.99 Å (170° apart) and 4 Ba (2 at 2.79 and 2 at 2.92 Å). The shortest Ba–Ti distance is 3.44 Å, Ba–Ba 3.97 Å and Ti–Ti 3.97 Å.", "Formation energy: −3.406 eV per atom, from bcc Ba (space group Im-3m), ω-Ti (space group P6/mmm, lower in r²SCAN than its usual form) and O₂ molecules.", "Magnetism: no moments survive from a start with parallel spins.", "Band gap (r²SCAN): 2.23 eV, indirect, from A to Γ. The least direct gap is 2.70 eV, at Γ."]}, "run_times": {"this_calculation": ["r²SCAN single point, 2 runs (5 atoms): 4 s (588 k-points) and 7 s (128 k-points, spin-polarised) on 4 vCPUs (Intel Xeon).", "r²SCAN relaxation (5 atoms, 128 k-points, 8 steps): 11 s on 4 vCPUs (Intel Xeon).", "r²SCAN single point with band energies, 2 runs (5 atoms, 128 k-points): 2 s (bands at 6 k-points) and 5 s (bands at 91 k-points) on 4 vCPUs (Intel Xeon).", "Together these used 1.9 vCPU-minutes."]}}